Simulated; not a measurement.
{"formula": "Sc2AgSi3", "space_group": "Fmmm", "property": "plasma frequency and Fermi velocity", "method": {"name": "r²SCAN", "program": "The DFT code and BoltzTraP2 26.3.1", "known_error": "In our tests on 28 metals, its plasma frequencies missed the measured ones by 13% in the median and were mostly too high, most of all in the magnets Fe and FeSn, at 1.7 and 2.6 times the measured."}, "notes": ["BoltzTraP2 interpolated the bands from 503 irreducible k-points. The sums over the Fermi surface are at 300 K, without spin–orbit coupling. The plasma frequency is Drude's, unscreened. All electrons are taken to have one mean free path λ, which isn't calculated. Correlations that make electrons heavier are left out."], "structure": {"cell": {"a": 7.486, "b": 8.08, "c": 13.986}, "sites": [["Sc", "8f", 0.25, 0.25, 0.25], ["Sc", "8g", 0.2406, 0, 0], ["Ag", "8i", 0, 0, 0.334], ["Si", "8i", 0, 0, 0.1638], ["Si", "16m", 0, 0.2464, 0.0818]], "relaxed_in": "r²SCAN", "starting_structure": "a calculated one from the Alexandria database"}, "values": {"plasma_frequency_eV": 2.78, "rms_fermi_velocity_1e5_m_per_s": 4.18, "resistivity_times_mean_free_path_1e-16_ohm_m2": 28.4, "lowest_plasma_frequency_eV": 2.6, "highest_plasma_frequency_eV": 2.95, "resistivity_times_mean_free_path_along_best_axis_1e-16_ohm_m2": 25.4, "resistivity_times_mean_free_path_along_worst_axis_1e-16_ohm_m2": 30.8}, "ground_state": {"method": "r²SCAN", "program": "dft", "energy_above_hull_meV_per_atom": 96, "magnetic_order": "none"}, "notes_on_the_results": {"notes": ["The plasma frequency is 2.95 eV along b, 2.77 along c and 2.60 along a, with a root mean square of 2.78. On their own k-mesh, these sums have 0.30 states per eV and atom at the Fermi level.", "The resistivity times λ is 25.4 × 10⁻¹⁶ Ω m² along b, 29.5 along a and 30.8 along c, with a harmonic mean of 28.4."]}, "run_times": {"this_property": ["r²SCAN single point with band energies, 5 runs (12 atoms, 243 k-points): from 8 s (bands at 175 k-points) to 37 s (bands at 320 k-points) on 16 vCPUs, summing to 99 s.", "BoltzTraP2, band interpolation and Boltzmann transport, 3 runs (12 atoms, 5 bands): from 3 s (79 irreducible k-points) to 4 s (503 irreducible k-points) on 4 vCPUs (AMD EPYC), summing to 10 s.", "Together these used 27 vCPU-minutes."]}}